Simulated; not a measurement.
{"material": "amorphous Sr₀.₈Hf₀.₂O₀.₇₃N₀.₃₁ on SiGe", "family": "amorphous insulators on silicon, germanium and other cubic channels", "design": {"channel": "SiGe", "host": "Sr", "guest": "Hf", "share": 0.2, "nitrogen": 0.3}, "what": "one periodic stack of amorphous Sr₀.₈Hf₀.₂O₀.₇₃N₀.₃₁ and SiGe(001), with two interfaces", "formula": "Hf12Sr47Ge44N22O54Si44", "method": "A stack is periodic, with two abrupt interfaces on SiGe(001), and has no native oxide, interlayer, hydrogen or fixed charge. The insulator has just enough extra anions to take the electrons of the faces' cut bonds. The channel is an unstrained, ordered cell of eight atoms, and not a random alloy. The insulator was melted and quenched between the faces by the learned potential PET-MAD, with every mass set to 25 u, under restraints that keep the channel whole, its back bonds free of anions, the anions apart and the film unpolarised. Then r²SCAN relaxed it for up to about eight steps at one k-point, with the channel's inner planes held, and lined up the two sides by the potentials at their atoms. The insulator's edges are medians over 6 cells of the glass alone, which PET-MAD quenched and r²SCAN relaxed. They are from PBE0 with 1/ε∞ of exact exchange, in one snapshot of PET-MAD's zero-point and 300 K vibrations. The channel's edges are HSE06's at r²SCAN's lattice, with the valence edge raised as spin–orbit coupling raises r²SCAN's. The code is our DFT code, but for the channel's lattice and spin–orbit shift and the glass's ε∞, which are VASP's.", "check_against_measurements": {"summary": "This method failed its check, against internal photoemission from one group on 12 channels and photoemission from seven groups on silicon. Between channels, a change in the insulator's conduction edge over the channel's valence edge was 0.68 eV off (root mean square), where 0.5 was allowed and predicting no change gives 0.70. A change of insulator was 0.69 eV off for electrons, against 0.64, and 0.87 for holes, against 0.92. Without silica, both were about twice as far off as predicting no change. Against internal photoemission, the conduction edges of insulators other than silica lay 0.5 eV too low on silicon, on average, and 0.5 eV too high on germanium. Barriers for holes were 0.7 eV too high on average, and Al₂O₃'s and HfO₂'s on silicon 0.9 to 2.3 eV too high. Nine of the alloy channels weren't compared, SiGe among them. The channel's gap, which the barrier for electrons subtracts, is unchecked, as are the density, the permittivity and the bonds.", "properties": {}}, "caveats": ["The potential feels no long-range field, and it sets where the ions near the interface end up, and so the interface's dipole. Melting eight pairs again in r²SCAN moved their mean barriers by up to 0.7 eV, and the standard errors leave that out.", "A stack has a gap if r²SCAN gives it over 0.3 eV at its one k-point. The others are averaged in, and the mean is unsound if they are the majority.", "By our own rule, a cell is partly crystallised if its cations' strongest Bragg peak is over half a perfect crystal's. Glassy ones have 0.15 to 0.4 of it, and some lie between.", "The hybrid's gaps of these glasses can miss those of real films by about 2 eV either way. Silica's is 9.9 eV against a measured 8.9 (Afanas'ev and Stesmans, 2000)."], "this_stack": {"electron_barrier_ev": null, "hole_barrier_ev": null, "r2scan_gap_at_one_k_point_ev": 0.009}, "mean_of_all_stacks": {"electron_barrier_ev": null, "hole_barrier_ev": null, "percent_with_a_gap": 30.0}, "partly_crystallised": false, "strongest_bragg_peak_of_the_cations": 0.232, "mean_atom_of_the_channel_faces": {"bonds_to_insulator_anions": 1.875, "bonds_to_insulator_cations": 0.062, "bonds_along_the_face": 0.0, "share_with_under_four_bonds": 0.125}, "largest_force_left_ev_angstrom": 0.126, "quench_ps": 13.8, "structure_from_learned_potential": {"lattice_angstrom": [[11.106, 0.0, 0.0], [0.0, 11.106, 0.0], [0.0, 0.0, 35.961]], "sites_fractional": [["Si", 0.0461, 0.0381, 0.3897], ["Ge", 0.2546, 0.2444, 0.3795], ["Si", 0.0277, 0.5081, 0.3859], ["Ge", 0.2349, 0.73, 0.3868], ["Si", 0.5227, 0.0082, 0.3881], ["Ge", 0.728, 0.2234, 0.3955], ["Si", 0.4678, 0.4464, 0.3975], ["Ge", 0.6966, 0.724, 0.3898], ["Si", 0.1257, 0.3758, 0.3441], ["Ge", 0.3885, 0.1148, 0.3459], ["Si", 0.1234, 0.8804, 0.3496], ["Ge", 0.3892, 0.6109, 0.3519], ["Si", 0.6173, 0.3678, 0.353], ["Ge", 0.8838, 0.1285, 0.3519], ["Si", 0.6263, 0.8752, 0.3474], ["Ge", 0.8755, 0.6308, 0.3531], ["Si", 0.9995, 0.2495, 0.3091], ["Ge", 0.2494, 0.9986, 0.309], ["Si", 0.0017, 0.751, 0.3111], ["Ge", 0.2522, 0.5052, 0.3087], ["Si", 0.5059, 0.2495, 0.3095], ["Ge", 0.7534, 0.0036, 0.3106], ["Si", 0.5021, 0.7482, 0.3105], ["Ge", 0.7449, 0.4997, 0.3129], ["Si", 0.1223, 0.125, 0.2702], ["Ge", 0.3778, 0.375, 0.2702], ["Si", 0.1223, 0.625, 0.2702], ["Ge", 0.3778, 0.875, 0.2702], ["Si", 0.6223, 0.125, 0.2702], ["Ge", 0.8778, 0.375, 0.2702], ["Si", 0.6223, 0.625, 0.2702], ["Ge", 0.8778, 0.875, 0.2702], ["Si", 0.0027, 0.0, 0.2316], ["Ge", 0.2472, 0.25, 0.2316], ["Si", 0.0027, 0.5, 0.2316], ["Ge", 0.2472, 0.75, 0.2316], ["Si", 0.5027, 0.0, 0.2316], ["Ge", 0.7472, 0.25, 0.2316], ["Si", 0.5027, 0.5, 0.2316], ["Ge", 0.7472, 0.75, 0.2316], ["Si", 0.1223, 0.375, 0.193], ["Ge", 0.3778, 0.125, 0.193], ["Si", 0.1223, 0.875, 0.193], ["Ge", 0.3778, 0.625, 0.193], ["Si", 0.6223, 0.375, 0.193], ["Ge", 0.8778, 0.125, 0.193], ["Si", 0.6223, 0.875, 0.193], ["Ge", 0.8778, 0.625, 0.193], ["Si", 0.0027, 0.25, 0.1544], ["Ge", 0.2472, 0.0, 0.1544], ["Si", 0.0027, 0.75, 0.1544], ["Ge", 0.2472, 0.5, 0.1544], ["Si", 0.5027, 0.25, 0.1544], ["Ge", 0.7472, 0.0, 0.1544], ["Si", 0.5027, 0.75, 0.1544], ["Ge", 0.7472, 0.5, 0.1544], ["Si", 0.1223, 0.125, 0.1158], ["Ge", 0.3778, 0.375, 0.1158], ["Si", 0.1223, 0.625, 0.1158], ["Ge", 0.3778, 0.875, 0.1158], ["Si", 0.6223, 0.125, 0.1158], ["Ge", 0.8778, 0.375, 0.1158], ["Si", 0.6223, 0.625, 0.1158], ["Ge", 0.8778, 0.875, 0.1158], ["Si", 0.9999, 0.0045, 0.0779], ["Ge", 0.2459, 0.2538, 0.0771], ["Si", 0.9971, 0.5075, 0.0748], ["Ge", 0.2422, 0.7524, 0.075], ["Si", 0.4998, 0.0009, 0.0782], ["Ge", 0.7426, 0.257, 0.0758], ["Si", 0.5006, 0.5006, 0.075], ["Ge", 0.7527, 0.7435, 0.0789], ["Si", 0.1254, 0.3847, 0.0384], ["Ge", 0.3861, 0.1357, 0.0387], ["Si", 0.1041, 0.8782, 0.0362], ["Ge", 0.374, 0.6253, 0.0364], ["Si", 0.6187, 0.3775, 0.0326], ["Ge", 0.8781, 0.1317, 0.0402], ["Si", 0.6215, 0.8655, 0.0452], ["Ge", 0.8725, 0.6365, 0.0327], ["Si", 0.0206, 0.2413, 0.0026], ["Ge", 0.2268, 0.0299, 0.0038], ["Si", 0.9475, 0.8034, 0.9913], ["Ge", 0.2871, 0.4579, 0.9996], ["Si", 0.533, 0.2162, 0.9936], ["Ge", 0.7442, 0.991, 0.0085], ["Si", 0.5233, 0.7418, 0.0015], ["Ge", 0.7123, 0.5403, 0.9927], ["O", 0.0082, 0.9607, 0.5944], ["N", 0.629, 0.0879, 0.9847], ["Sr", 0.6976, 0.7891, 0.9144], ["Sr", 0.4049, 0.7353, 0.8521], ["Sr", 0.1365, 0.5448, 0.6005], ["Sr", 0.2707, 0.9856, 0.4496], ["Sr", 0.9417, 0.7441, 0.5904], ["N", 0.1522, 0.1385, 0.406], ["Sr", 0.7742, 0.0146, 0.4525], ["O", 0.0238, 0.751, 0.9559], ["Sr", 0.0601, 0.1725, 0.5965], ["Sr", 0.9028, 0.5859, 0.8283], ["Sr", 0.9065, 0.0701, 0.8394], ["O", 0.2276, 0.7841, 0.8943], ["O", 0.3384, 0.1634, 0.4884], ["N", 0.2423, 0.4338, 0.5152], ["O", 0.6159, 0.7636, 0.8501], ["N", 0.293, 0.1949, 0.5733], ["O", 0.6926, 0.0128, 0.8255], ["Sr", 0.9437, 0.7635, 0.4435], ["Hf", 0.3389, 0.4736, 0.7302], ["O", 0.961, 0.2896, 0.9644], ["Sr", 0.0769, 0.5888, 0.7097], ["O", 0.8427, 0.2233, 0.6004], ["Sr", 0.8145, 0.0161, 0.5565], ["O", 0.7091, 0.3294, 0.6738], ["O", 0.3355, 0.6206, 0.5889], ["Sr", 0.0526, 0.8994, 0.662], ["O", 0.6906, 0.1394, 0.738], ["O", 0.267, 0.7532, 0.4353], ["Sr", 0.348, 0.0445, 0.6255], ["O", 0.0479, 0.9648, 0.8831], ["Sr", 0.0831, 0.9428, 0.5293], ["Sr", 0.6217, 0.2305, 0.6007], ["O", 0.4634, 0.695, 0.5188], ["O", 0.0366, 0.4352, 0.8096], ["O", 0.5071, 0.9646, 0.9059], ["O", 0.2878, 0.9221, 0.6806], ["N", 0.603, 0.648, 0.9731], ["O", 0.5566, 0.0726, 0.6457], ["O", 0.8627, 0.6001, 0.4845], ["O", 0.4548, 0.9336, 0.4209], ["N", 0.5147, 0.4359, 0.7398], ["N", 0.0155, 0.1227, 0.6974], ["Sr", 0.1893, 0.8309, 0.7797], ["Sr", 0.5221, 0.2344, 0.7017], ["N", 0.3535, 0.344, 0.4082], ["Sr", 0.8039, 0.3294, 0.7366], ["Hf", 0.7391, 0.8314, 0.8162], ["O", 0.9856, 0.9814, 0.428], ["O", 0.2339, 0.5304, 0.955], ["Hf", 0.4709, 0.0212, 0.9548], ["Sr", 0.324, 0.35, 0.6254], ["Sr", 0.727, 0.7365, 0.5126], ["Sr", 0.1865, 0.5115, 0.8527], ["Sr", 0.5472, 0.9248, 0.6997], ["O", 0.6226, 0.8785, 0.7654], ["Hf", 0.6016, 0.0577, 0.7773], ["Sr", 0.442, 0.4912, 0.5467], ["O", 0.724, 0.7963, 0.4377], ["Sr", 0.5691, 0.5072, 0.6644], ["O", 0.8618, 0.8033, 0.8586], ["Hf", 0.3276, 0.7627, 0.5503], ["O", 0.9656, 0.4049, 0.7011], ["Sr", 0.7968, 0.1149, 0.6658], ["O", 0.7449, 0.8175, 0.5739], ["N", 0.0597, 0.6783, 0.6497], ["Sr", 0.959, 0.0549, 0.9361], ["Sr", 0.8284, 0.8099, 0.7286], ["Sr", 0.2477, 0.7524, 0.9598], ["Sr", 0.8851, 0.4174, 0.6368], ["O", 0.401, 0.5146, 0.8692], ["O", 0.7678, 0.6822, 0.7833], ["Hf", 0.2706, 0.0626, 0.7149], ["N", 0.1735, 0.0698, 0.7663], ["O", 0.5383, 0.7196, 0.6801], ["Sr", 0.003, 0.5188, 0.9499], ["Sr", 0.4851, 0.7305, 0.4478], ["N", 0.4274, 0.0661, 0.747], ["Hf", 0.3313, 0.1045, 0.7986], ["O", 0.1111, 0.1329, 0.9871], ["O", 0.5068, 0.1719, 0.8129], ["O", 0.2826, 0.9982, 0.9565], ["N", 0.7758, 0.2608, 0.4437], ["N", 0.0424, 0.2037, 0.5229], ["Sr", 0.4402, 0.0503, 0.5368], ["Sr", 0.8536, 0.3206, 0.5388], ["Sr", 0.5125, 0.254, 0.4564], ["O", 0.5226, 0.413, 0.6063], ["Sr", 0.046, 0.5547, 0.5162], ["Sr", 0.7526, 0.2728, 0.9469], ["N", 0.3416, 0.5905, 0.7846], ["Sr", 0.0022, 0.2429, 0.4497], ["N", 0.6143, 0.1087, 0.4091], ["N", 0.8385, 0.8997, 0.975], ["N", 0.4842, 0.2226, 0.9479], ["O", 0.1382, 0.7268, 0.5494], ["O", 0.0133, 0.599, 0.8888], ["O", 0.9561, 0.1967, 0.7807], ["Sr", 0.6191, 0.8465, 0.6223], ["Hf", 0.0001, 0.0426, 0.7492], ["Sr", 0.5575, 0.6594, 0.7541], ["O", 0.9383, 0.5031, 0.5723], ["O", 0.1166, 0.6186, 0.4014], ["O", 0.4046, 0.8699, 0.5894], ["O", 0.2919, 0.9038, 0.5149], ["N", 0.189, 0.3659, 0.739], ["O", 0.4594, 0.8442, 0.9748], ["Hf", 0.1143, 0.2951, 0.7862], ["O", 0.3344, 0.5091, 0.676], ["Hf", 0.1077, 0.2849, 0.6905], ["O", 0.7616, 0.9077, 0.6745], ["Sr", 0.437, 0.4542, 0.9311], ["Sr", 0.2562, 0.005, 0.8869], ["Hf", 0.2248, 0.2539, 0.5232], ["Sr", 0.4427, 0.3924, 0.8136], ["Sr", 0.3295, 0.7156, 0.6517], ["O", 0.6453, 0.1427, 0.538], ["O", 0.0401, 0.867, 0.7296], ["O", 0.8039, 0.1441, 0.8969], ["N", 0.2518, 0.255, 0.8223], ["Sr", 0.602, 0.1239, 0.8735], ["O", 0.7786, 0.4861, 0.9507], ["O", 0.8802, 0.9416, 0.7826], ["Sr", 0.7619, 0.4866, 0.436], ["N", 0.5139, 0.4972, 0.4398], ["O", 0.8803, 0.8945, 0.5024], ["O", 0.0953, 0.7204, 0.8279], ["Hf", 0.051, 0.776, 0.8775], ["O", 0.992, 0.4438, 0.4248], ["O", 0.3283, 0.9505, 0.8263], ["N", 0.285, 0.2009, 0.6798], ["N", 0.3036, 0.6468, 0.754], ["Sr", 0.2685, 0.5045, 0.4504], ["O", 0.1018, 0.3485, 0.6376]]}, "structure_after_r2scan": {"lattice_angstrom": [[11.106, 0.0, 0.0], [0.0, 11.106, 0.0], [0.0, 0.0, 35.961]], "sites_fractional": [["Si", 0.0463, 0.035, 0.3889], ["Ge", 0.2542, 0.2438, 0.3786], ["Si", 0.0296, 0.507, 0.3853], ["Ge", 0.2365, 0.7287, 0.3855], ["Si", 0.5264, 0.0054, 0.3873], ["Ge", 0.7317, 0.2222, 0.3948], ["Si", 0.468, 0.4462, 0.3958], ["Ge", 0.6977, 0.7197, 0.389], ["Si", 0.1256, 0.3744, 0.3434], ["Ge", 0.3892, 0.1129, 0.3458], ["Si", 0.1244, 0.8784, 0.3488], ["Ge", 0.3902, 0.6111, 0.351], ["Si", 0.6187, 0.3667, 0.3519], ["Ge", 0.8852, 0.1263, 0.3509], ["Si", 0.6284, 0.8727, 0.3468], ["Ge", 0.8765, 0.6282, 0.3529], ["Si", 0.9994, 0.2496, 0.3086], ["Ge", 0.2495, 0.9984, 0.3085], ["Si", 0.0012, 0.749, 0.3109], ["Ge", 0.2519, 0.5044, 0.3085], ["Si", 0.5054, 0.2482, 0.3092], ["Ge", 0.752, 0.0028, 0.3101], ["Si", 0.5025, 0.7487, 0.3099], ["Ge", 0.745, 0.4989, 0.3124], ["Si", 0.1223, 0.125, 0.2702], ["Ge", 0.3778, 0.375, 0.2702], ["Si", 0.1223, 0.625, 0.2702], ["Ge", 0.3778, 0.875, 0.2702], ["Si", 0.6223, 0.125, 0.2702], ["Ge", 0.8778, 0.375, 0.2702], ["Si", 0.6223, 0.625, 0.2702], ["Ge", 0.8778, 0.875, 0.2702], ["Si", 0.0027, 0.0, 0.2316], ["Ge", 0.2472, 0.25, 0.2316], ["Si", 0.0027, 0.5, 0.2316], ["Ge", 0.2472, 0.75, 0.2316], ["Si", 0.5027, 0.0, 0.2316], ["Ge", 0.7472, 0.25, 0.2316], ["Si", 0.5027, 0.5, 0.2316], ["Ge", 0.7472, 0.75, 0.2316], ["Si", 0.1223, 0.375, 0.193], ["Ge", 0.3778, 0.125, 0.193], ["Si", 0.1223, 0.875, 0.193], ["Ge", 0.3778, 0.625, 0.193], ["Si", 0.6223, 0.375, 0.193], ["Ge", 0.8778, 0.125, 0.193], ["Si", 0.6223, 0.875, 0.193], ["Ge", 0.8778, 0.625, 0.193], ["Si", 0.0027, 0.25, 0.1544], ["Ge", 0.2472, 0.0, 0.1544], ["Si", 0.0027, 0.75, 0.1544], ["Ge", 0.2472, 0.5, 0.1544], ["Si", 0.5027, 0.25, 0.1544], ["Ge", 0.7472, 0.0, 0.1544], ["Si", 0.5027, 0.75, 0.1544], ["Ge", 0.7472, 0.5, 0.1544], ["Si", 0.1223, 0.125, 0.1158], ["Ge", 0.3778, 0.375, 0.1158], ["Si", 0.1223, 0.625, 0.1158], ["Ge", 0.3778, 0.875, 0.1158], ["Si", 0.6223, 0.125, 0.1158], ["Ge", 0.8778, 0.375, 0.1158], ["Si", 0.6223, 0.625, 0.1158], ["Ge", 0.8778, 0.875, 0.1158], ["Si", 0.9987, 0.0043, 0.0778], ["Ge", 0.247, 0.2531, 0.0768], ["Si", 0.9978, 0.5056, 0.0752], ["Ge", 0.2424, 0.7524, 0.0753], ["Si", 0.4992, 0.0004, 0.0779], ["Ge", 0.7432, 0.256, 0.0756], ["Si", 0.5007, 0.5004, 0.0747], ["Ge", 0.7516, 0.7445, 0.0789], ["Si", 0.1253, 0.3843, 0.0382], ["Ge", 0.3872, 0.1341, 0.0371], ["Si", 0.1039, 0.8775, 0.036], ["Ge", 0.3739, 0.6267, 0.0365], ["Si", 0.6175, 0.3722, 0.0313], ["Ge", 0.8762, 0.1288, 0.0395], ["Si", 0.6206, 0.8653, 0.0444], ["Ge", 0.8741, 0.635, 0.0332], ["Si", 0.0187, 0.2407, 0.0026], ["Ge", 0.223, 0.0309, 0.0042], ["Si", 0.9489, 0.7985, 0.9919], ["Ge", 0.2901, 0.4558, 0.9999], ["Si", 0.5351, 0.2093, 0.9915], ["Ge", 0.7428, 0.9875, 0.007], ["Si", 0.5239, 0.7404, 0.0007], ["Ge", 0.7142, 0.5383, 0.9932], ["O", 0.0137, 0.9495, 0.5932], ["N", 0.6314, 0.0838, 0.9811], ["Sr", 0.7462, 0.7191, 0.9187], ["Sr", 0.4235, 0.7601, 0.8631], ["Sr", 0.1444, 0.5295, 0.599], ["Sr", 0.2728, 0.9822, 0.448], ["Sr", 0.9528, 0.7319, 0.5899], ["N", 0.1523, 0.1355, 0.4042], ["Sr", 0.7732, 0.0117, 0.4525], ["O", 0.0181, 0.7437, 0.9551], ["Sr", 0.0659, 0.1615, 0.5949], ["Sr", 0.9163, 0.5774, 0.8279], ["Sr", 0.9064, 0.0637, 0.84], ["O", 0.2279, 0.7829, 0.8963], ["O", 0.3428, 0.1569, 0.4868], ["N", 0.2477, 0.4254, 0.5141], ["O", 0.6329, 0.745, 0.8552], ["N", 0.2972, 0.1824, 0.572], ["O", 0.6944, 0.997, 0.8267], ["Sr", 0.9444, 0.7613, 0.444], ["Hf", 0.3405, 0.4588, 0.7307], ["O", 0.9574, 0.2899, 0.9644], ["Sr", 0.0832, 0.5801, 0.7083], ["O", 0.847, 0.2066, 0.5991], ["Sr", 0.8179, 0.0023, 0.5575], ["O", 0.7129, 0.3118, 0.6724], ["O", 0.3408, 0.6152, 0.5878], ["Sr", 0.0554, 0.8885, 0.6623], ["O", 0.6963, 0.12, 0.7367], ["O", 0.2708, 0.753, 0.4334], ["Sr", 0.354, 0.0291, 0.6245], ["O", 0.0419, 0.9604, 0.8852], ["Sr", 0.0872, 0.9348, 0.5279], ["Sr", 0.6262, 0.2183, 0.6007], ["O", 0.4664, 0.6851, 0.5171], ["O", 0.0525, 0.4285, 0.8105], ["O", 0.4713, 0.9687, 0.9024], ["O", 0.2977, 0.9085, 0.6797], ["N", 0.6024, 0.6425, 0.9737], ["O", 0.5643, 0.0539, 0.644], ["O", 0.8632, 0.5947, 0.484], ["O", 0.4606, 0.9336, 0.4211], ["N", 0.5172, 0.4222, 0.7403], ["N", 0.0115, 0.1142, 0.6984], ["Sr", 0.2035, 0.8136, 0.7811], ["Sr", 0.5285, 0.2225, 0.7031], ["N", 0.3538, 0.3443, 0.4065], ["Sr", 0.8154, 0.3093, 0.7349], ["Hf", 0.7436, 0.8181, 0.8191], ["O", 0.9844, 0.9798, 0.4269], ["O", 0.2392, 0.5285, 0.9544], ["Hf", 0.463, 0.0157, 0.9533], ["Sr", 0.329, 0.3327, 0.6258], ["Sr", 0.7279, 0.7295, 0.5122], ["Sr", 0.2005, 0.5241, 0.8511], ["Sr", 0.5561, 0.908, 0.6994], ["O", 0.6262, 0.8631, 0.7661], ["Hf", 0.6089, 0.0421, 0.7771], ["Sr", 0.4459, 0.483, 0.5468], ["O", 0.7266, 0.7917, 0.4369], ["Sr", 0.5707, 0.4931, 0.6656], ["O", 0.8718, 0.7925, 0.8584], ["Hf", 0.3315, 0.7539, 0.5485], ["O", 0.9705, 0.396, 0.6992], ["Sr", 0.7982, 0.0964, 0.6654], ["O", 0.7533, 0.8023, 0.5739], ["N", 0.0806, 0.6715, 0.6477], ["Sr", 0.9487, 0.0528, 0.9376], ["Sr", 0.8334, 0.8007, 0.7313], ["Sr", 0.2462, 0.751, 0.9619], ["Sr", 0.8891, 0.399, 0.6353], ["O", 0.4105, 0.5128, 0.8682], ["O", 0.7723, 0.6705, 0.7852], ["Hf", 0.2811, 0.0458, 0.7149], ["N", 0.1832, 0.0571, 0.7655], ["O", 0.5438, 0.7052, 0.6785], ["Sr", 0.0136, 0.5113, 0.951], ["Sr", 0.4882, 0.7276, 0.4472], ["N", 0.4371, 0.0507, 0.7465], ["Hf", 0.3391, 0.0929, 0.7986], ["O", 0.1101, 0.1346, 0.986], ["O", 0.5157, 0.1611, 0.8118], ["O", 0.2773, 0.9938, 0.9574], ["N", 0.7801, 0.2596, 0.4426], ["N", 0.047, 0.1943, 0.521], ["Sr", 0.4451, 0.0412, 0.5348], ["Sr", 0.8516, 0.3023, 0.5373], ["Sr", 0.5116, 0.2519, 0.4541], ["O", 0.5271, 0.4018, 0.6061], ["Sr", 0.0455, 0.5404, 0.5153], ["Sr", 0.7521, 0.2822, 0.945], ["N", 0.3329, 0.5907, 0.78], ["Sr", 0.0049, 0.2391, 0.4486], ["N", 0.6179, 0.1081, 0.4069], ["N", 0.8383, 0.891, 0.9751], ["N", 0.4824, 0.2171, 0.9462], ["O", 0.1416, 0.7157, 0.5468], ["O", 0.0107, 0.5954, 0.8899], ["O", 0.9647, 0.1875, 0.782], ["Sr", 0.6211, 0.8281, 0.6214], ["Hf", 0.008, 0.0315, 0.7502], ["Sr", 0.5594, 0.6449, 0.7575], ["O", 0.9426, 0.4884, 0.5719], ["O", 0.1213, 0.6161, 0.3995], ["O", 0.413, 0.8656, 0.5849], ["O", 0.2958, 0.8941, 0.5123], ["N", 0.1898, 0.3527, 0.7385], ["O", 0.4602, 0.839, 0.9726], ["Hf", 0.1225, 0.2859, 0.7871], ["O", 0.3427, 0.4885, 0.6758], ["Hf", 0.1118, 0.2704, 0.6904], ["O", 0.7707, 0.8878, 0.674], ["Sr", 0.4357, 0.4479, 0.9309], ["Sr", 0.249, 0.01, 0.8873], ["Hf", 0.2293, 0.2453, 0.5221], ["Sr", 0.4483, 0.3809, 0.8141], ["Sr", 0.3284, 0.6986, 0.653], ["O", 0.6542, 0.1356, 0.5368], ["O", 0.0453, 0.8566, 0.7301], ["O", 0.8047, 0.1517, 0.8955], ["N", 0.2625, 0.244, 0.8219], ["Sr", 0.602, 0.1114, 0.8741], ["O", 0.7821, 0.5015, 0.9479], ["O", 0.8838, 0.9354, 0.783], ["Sr", 0.7629, 0.4841, 0.435], ["N", 0.5164, 0.4959, 0.438], ["O", 0.8809, 0.8884, 0.5015], ["O", 0.099, 0.7164, 0.8296], ["Hf", 0.0533, 0.7723, 0.8795], ["O", 0.9966, 0.4435, 0.4246], ["O", 0.3313, 0.943, 0.8277], ["N", 0.2881, 0.1842, 0.6793], ["N", 0.2954, 0.6375, 0.7469], ["Sr", 0.2723, 0.5046, 0.4501], ["O", 0.1066, 0.3328, 0.637]]}, "definitions": "The barrier for holes is the channel's valence edge less the insulator's, and that for electrons is the insulator's conduction edge less the channel's. By our own rule, the glass's valence edge passes over one filled level for every 20 anions, which in oxides usually puts it 0.2 to 0.7 eV under the highest, and with nitrogen can put it further. Its conduction edge passes over up to as many empty levels that are spread over fewer than ten atoms.", "notes_on_the_results": {"why_null": "Most of this design's stacks have no gap, so charge can cross their interfaces and pin the line-up. The mean barriers are left null, as are those of each stack with no gap."}, "run_times": ["r²SCAN and HSE06 on the channel's crystal in our DFT code (8 atoms): 40 s on 16 vCPUs (AMD EPYC).", "melt, quench and vibrations of the glass with PET-MAD, 6 runs (102 atoms): 1,720 to 3,117 s each on 4 vCPUs (AMD EPYC).", "r²SCAN relaxation of the glass in our DFT code, 6 runs (102 atoms): 354 to 1,417 s each on 16 vCPUs (Intel Xeon).", "levels of the glass in our DFT code, once with HSE06 and twice with dielectric-dependent PBE0, 6 runs (102 atoms): 553 to 1,853 s each on 16 vCPUs (AMD EPYC, Intel Xeon).", "melt and quench of the insulator on the channel with PET-MAD, 10 runs (223 atoms): 496 to 1,377 s each on 16 vCPUs (AMD EPYC, Intel Xeon).", "r²SCAN relaxation of the stack in our DFT code, 10 runs (223 atoms): 340 to 1,038 s each on 16 vCPUs (AMD EPYC, Intel Xeon)."]}